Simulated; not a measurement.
{"formula": "Tl3Mg2SbTe6", "space_group": "C2/m", "property": "orbital make-up of the electronic states", "method": {"name": "r²SCAN+rVV10, with Löwdin's projections of the states", "program": "our DFT code", "known_error": "In our tests on 61 crystals, our DFT code and VASP agreed within 0.05 eV on a centre and 1 point on a share nine times in ten, but another choice of orbitals often changes a share by 10 to 60% of itself, and typically moves a centre by 0.1 eV, or by 0.3 for an early metal's d and 0.7 for a metal's p."}, "notes": ["Our DFT code projects the states on free atoms' orbitals, made orthogonal by Löwdin's method, and our own script averages over energy, so counts and shares are approximate.", "A shell's centre is the mean energy of the middle 80% of its filled states, over all its element's atoms, and its marks are the means around their 10% and 90% points. Its count includes its share of the bonds, so a formally empty shell has one too.", "Energies are from the Fermi level, and states are counted down to −17 eV. A shell may have gaps between its marks, so its centre is a mean and needn't be a level. Weight in a distant band can pull a mark far out, and the centre too.", "Densities of states are of both spins, and are converged to about 5%, except beside narrow peaks and in dips. Those at the Fermi level are averaged over about 0.1 eV, so beside a steep edge they take in its tail.", "The rest of the states lies in shells that aren't named, such as most elements' outer s, or in no orbital, as between the atoms. Most metals' empty p shells aren't projected on, so their neighbours' counts and shares take in part of that weight.", "These states are calculated without spin–orbit coupling, which would split Sb 5p, Te 5p and Tl 6p."], "values": {"filled_shells": {"Tl 6s": {"electrons_per_atom": 1.8, "centre_eV": -5.04, "lower_mark_eV": -7.0, "upper_mark_eV": -0.9}, "Tl 6p": {"electrons_per_atom": 1.3, "centre_eV": null, "lower_mark_eV": null, "upper_mark_eV": -1.0}, "Sb 5s": {"electrons_per_atom": 1.9, "centre_eV": -8.87, "lower_mark_eV": -12.2, "upper_mark_eV": -2.1}, "Sb 5p": {"electrons_per_atom": 2.7, "centre_eV": null, "lower_mark_eV": null, "upper_mark_eV": -1.6}, "Te 5s": {"electrons_per_atom": 1.8, "centre_eV": -10.82, "lower_mark_eV": -12.0, "upper_mark_eV": -7.6}, "Te 5p": {"electrons_per_atom": 4.6, "centre_eV": -2.2, "lower_mark_eV": -4.9, "upper_mark_eV": -0.6}}, "states_at_the_fermi_level_per_eV_per_atom": 0.49, "mean_states_per_eV_per_atom_in_ranges_from_the_fermi_level": {"−1.5 to 0 eV": 0.69, "−0.3 to 0 eV": 0.53, "0 to 0.3 eV": 0.41, "0 to 1.5 eV": 0.11}, "shares_at_the_fermi_level_percent": {"Te 5p": 68, "Tl 6s": 18, "Sb 5s": 4, "Tl 6p": 4, "Sb 5p": 2, "Te 5s": 1, "the rest": 4}, "states_at_the_fermi_level_per_eV_per_atom_of_its_element": {"Tl 6s": 0.35, "Tl 6p": 0.077, "Sb 5s": 0.26, "Sb 5p": 0.12, "Te 5s": 0.008, "Te 5p": 0.66}}, "structure": {"cell": {"a": 7.528, "b": 13.059, "c": 7.831, "beta": 108.43}, "sites": [["Tl", "2a", 0, 0, 0], ["Tl", "4g", 0, 0.3355, 0], ["Mg", "4h", 0, 0.168, 0.5], ["Sb", "2d", 0, 0.5, 0.5], ["Te", "4i", 0.2315, 0, 0.7211], ["Te", "8j", 0.2442, 0.3303, 0.7202]], "relaxed_in": "r²SCAN+rVV10", "starting_structure": "a calculated one from the Alexandria database"}, "ground_state": {"method": "r²SCAN+rVV10", "program": "our DFT code", "energy_above_hull_meV_per_atom": 45, "magnetic_order": "none"}, "notes_on_the_results": {"notes": ["Part of Tl 6p lies far down, among the s bands, which pull its lower mark down to −11.3 eV, and can pull its centre too, which comes out at −4.37 eV, so neither is given as a value.", "Part of Sb 5p lies far down, among the s bands, which pull its lower mark down to −9.5 eV, and can pull its centre too, which comes out at −3.79 eV, so neither is given as a value.", "Within 1.5 eV of the Fermi level the density of states, per eV and atom and averaged over about 0.1 eV, is highest (0.93) at −1.00 eV. It stays above half of that from −2.73 to −0.58 eV, which reaches beyond those 1.5 eV. Unaveraged, it is under 0.002, as in a gap or a very light band, from about +1.08 to +1.43 eV."]}, "run_times": {"this_property": ["Our DFT code, r²SCAN+rVV10 single point with density of states (12 atoms, 180 k-points, 1,089-point k-mesh for the density of states): 86 s on 16 vCPUs (Intel Xeon)."]}}